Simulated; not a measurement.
{"formula": "FrFeVF6", "space_group": "Imma", "property": "magnetic ordering temperature, exchange couplings and magnons", "method": {"name": "r²SCAN+U (U = 2.5 eV on Fe and 1 eV on V) fit to collinear orders' energies, with a classical Monte Carlo", "program": "The DFT code and UppASD 6.0.2", "known_error": "On oxides and fluorides with a U it was mostly too low, and came within a quarter of the measured ordering temperature for 7 of 9 in our first test but only 1 of 11 in a second, where it gave 0.1 to 2 times the measured one, and it was far too high for a ferromagnetic iodide."}, "notes": ["These values belong to the calculated collinear order, which may well not be the real one, and another order would have others.", "The couplings are from the energies of collinear orders, with the relaxed crystal held. 14 runs were made, in cells of up to 36 atoms. The k-meshes have 18 to 27 points.", "The model leaves out anisotropy, which can hold a collinear order against a small gain.", "The Curie–Weiss temperature is much rougher than an ordering temperature, and can have the wrong sign where couplings compete.", "A coupling's neighbours are the number of such pairs that an atom of its first site has, on average.", "With a U the couplings and magnons may still be too strong. Classical spins order too low, which can hide that in the temperature.", "The values leave out spin–orbit coupling.", "The remaining notes are on the crystal's structure and ground state.", "Nearly all the compounds of Fr from which the hull is built are copies of like elements' compounds, so a missing competing phase is likelier than usual.", "In our tests on five chlorides and bromides, the gap in r²SCAN with a U was up to 1.5 eV too narrow. We have tested no fluoride, whose gap may be several eV too narrow.", "r²SCAN+U can choose the wrong magnetic order, or give one to a crystal that really has none."], "caution": "Some of these results are doubtful; see the notes after them.", "structure": {"cell": {"a": 7.337, "b": 7.59, "c": 10.564}, "sites": [["Fr", "4e", 0, 0.25, 0.628], ["Fe", "4c", 0.25, 0.25, 0.25], ["V", "4a", 0, 0, 0], ["F", "4e", 0, 0.25, 0.3245], ["F", "4e", 0, 0.25, 0.9411], ["F", "16j", 0.186, 0.045, 0.123]], "relaxed_in": "r²SCAN+U (U = 2.5 eV on Fe and 1 eV on V)", "starting_structure": "a guess, made by putting other elements into another crystal's structure, with its cell estimated from like compounds, by learned potentials and a fit to DFT's volumes"}, "values": {"neel_temperature_K": null, "mean_field_temperature_K": null, "curie_weiss_temperature_K": -54, "model_keeps_the_order": false, "magnon_bandwidth_meV": null, "mean_spins_with_what_they_induce_μB": {"Fe": 4.0, "V": 2.0}, "chief_couplings": [{"pair": "Fe–Fe", "distance_Å": 3.67, "neighbours": 2, "spins": "opposed", "J_meV": -6.26}, {"pair": "Fe–Fe", "distance_Å": 6.5, "neighbours": 4, "spins": "parallel", "J_meV": 0.07}, {"pair": "Fe–V", "distance_Å": 3.73, "neighbours": 4, "spins": "half opposed", "J_meV": -1.1}, {"pair": "Fe–V", "distance_Å": 6.54, "neighbours": 4, "spins": "half opposed", "J_meV": -0.02}, {"pair": "V–V", "distance_Å": 3.79, "neighbours": 2, "spins": "opposed", "J_meV": -1.42}, {"pair": "V–V", "distance_Å": 6.43, "neighbours": 4, "spins": "parallel", "J_meV": -0.06}]}, "ground_state": {"method": "r²SCAN+U", "program": "dft", "energy_above_hull_meV_per_atom": 0, "magnetic_order": "antiferromagnetic"}, "notes_on_the_results": {"notes": ["They are fitted to E = −Σ J e·e over pairs of unit vectors, so a positive J favours parallel spins. There are 7 couplings, out to 6.5 Å, which take in those of longer bonds. Of the couplings, 1 is too small to tell from none, and taken as none. The fit misses the energies by 0.03 meV per spin, where those energies span 9.9 meV per spin.", "All of one atom's couplings add up to: Fe +12.8, V +2.63 meV. In such a sum each counts as positive where it favours this order. In the model, parallel spins lie 9.9 meV per spin above this order, with the structure held.", "Cooled in UppASD, the model ends in another collinear order, 0.11 meV per spin below this order. That gain is 2.8% of the cooled state's energy. In that state the Fe–V pairs at 3.73 Å that are opposed in this order have a mean cosine of 0.00, and the Fe–V pairs at 3.73 Å that are parallel in this order have a mean cosine of 0.00.", "In a classical Monte Carlo (UppASD) the cooled state orders at 9.3 K, against 49 K in mean field. Since that state isn't the collinear order that was calculated, neither of its temperatures is given as a value.", "With the same couplings, quantum spins that all had one S would have mean-field and Curie–Weiss temperatures (S + 1)/S times as large as these classical ones. But the model's moments differ in size, and if the real spins do too, no such factor holds."]}, "run_times": {"this_property": ["r²SCAN+U single point, 11 runs (36 atoms, spin-polarised): from 56 s to 2.1 min (both of those: 3×3×3 k-mesh) on 16 vCPUs (Intel Xeon), summing to 16 min.", "r²SCAN+U single point, 3 runs (18 atoms, 3×3×3 k-mesh, spin-polarised): 85 s to 1.7 min each on 4 vCPUs (Intel Xeon), summing to 4.5 min.", "UppASD, classical Heisenberg Monte Carlo temperature scan with the model's ground state (8 spins and 56 couplings per cell, supercells of some thousands of spins): 34 s on 16 vCPUs (AMD EPYC).", "Together these used 4.8 vCPU-hours."]}}